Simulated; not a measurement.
{"formula": "RhPd2Sn2", "space_group": "Cmc2_1", "property": "Mössbauer parameters", "of": {"nucleus": "119Sn"}, "method": {"name": "r²SCAN", "program": "dft", "known_error": "In our tests its isomer shifts missed 27 measured ones by 0.12 mm/s on average, and its splittings were typically a quarter off, and too large for tin(II)."}, "notes": ["The parameters are for atoms at rest. Velocities are for the γ ray of 23.87 keV. The splitting has the sign of eQVzz, for the excited level's tabulated quadrupole moment Q of −132 mb (Stone, IAEA, INDC(NDS)-0833, 2021). A site's number counts its element's sites in the structure's order.", "The isomer shift is against CaSnO₃ or SnO₂, from the density at the nucleus by a straight line that is fitted to the measured shifts of 27 sites. How well it ranks similar crystals hasn't been tested.", "Spin–orbit coupling is left out, which can move the gradients at and beside Sn. In our tests it moved some heavy elements' by next to nothing, and Bi's in Bi₂Se₃ by over half."], "structure": {"cell": {"a": 4.327, "b": 14.38, "c": 5.531}, "sites": [["Rh", "4a", 0, 0.1278, 0], ["Pd", "4a", 0, 0.3275, 0.1674], ["Pd", "4a", 0, 0.4755, 0.7592], ["Sn", "4a", 0, 0.0631, 0.5318], ["Sn", "4a", 0, 0.2897, 0.6829]], "relaxed_in": "r²SCAN", "starting_structure": "a calculated one from the Alexandria database"}, "values": {"sites": {"Sn1": {"isomer_shift_mm_per_s": 1.58, "quadrupole_splitting_mm_per_s": -0.99, "Vzz_1e21_V_per_m2": 11.6, "asymmetry": 0.35, "Vzz_axis": "at 75° to its shortest bond (to Pd)"}, "Sn2": {"isomer_shift_mm_per_s": 1.63, "quadrupole_splitting_mm_per_s": -1.12, "Vzz_1e21_V_per_m2": 13.3, "asymmetry": 0.27, "Vzz_axis": "at 83° to its shortest bond (to Rh)"}}, "mean_isomer_shift_mm_per_s": 1.6}, "ground_state": {"method": "r²SCAN", "program": "dft", "energy_above_hull_meV_per_atom": 45, "magnetic_order": "none"}, "notes_on_the_results": {"notes": ["By Löwdin's projections, Sn1's valence shell holds 1.35 s and 2.65 p electrons, of which the p orbital along the axis of Vzz holds 0.80 electrons, and the two across it 0.93 each on average; Sn2's valence shell holds 1.37 s and 2.61 p electrons, of which the p orbital along the axis of Vzz holds 0.78 electrons, and the two across it 0.92 each on average. These counts move charge from anions to cations, so they compare only between sites with like neighbours, and to about 0.03 electron. In our tests an imbalance of under 0.2 electron followed the gradient poorly. In a few test crystals an s electron was worth about +3.6 mm/s of shift, and a p electron −0.4."]}, "run_times": {"this_property": ["r²SCAN single point with electric field gradients, 2 runs (10 atoms): 32 s (1,050 k-points) and 61 s (2,352 k-points) on 16 vCPUs (AMD EPYC).", "r²SCAN single point (10 atoms, 560 k-points): 93 s on 4 vCPUs (AMD EPYC).", "Together these used 31 vCPU-minutes."]}}